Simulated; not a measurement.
{"material": "Pb", "structure_type": "space group P6_3/mmc", "space_group": "P6_3/mmc (194)", "method": "Plane-wave PAW DFT, on a perfect, fully ordered crystal. r²SCAN, PBEsol and RPBE each relaxed it at 0 K within its space group, and searched its primitive cell for a lower electronic or magnetic state. Each keeps its own lattice. The main method is r²SCAN, whose lattice and moments any further method takes, with no such search. Spin–orbit coupling is left out unless it's named. Each film or square line is a flawless single crystal at 295 K, with the bulk's bands, and with walls that are assumed to scatter every electron diffusely. Grain boundaries, liners, surface states and confinement are left out, so the narrowest widths only show that model's limit. It's solved in the relaxation-time approximation, in which each state takes the transport time of the nearest patch of the Fermi surface in the bulk's full Boltzmann solution for scattering by phonons. A mean is over 192 evenly spread orientations, as for long grains in series.", "lab_check": "This model passed its lab check on elemental metals' films. With diffuse faces the main method differed from 16 measured rises in resistivity of thin single-crystal films, of 6 elemental metals and nearly all from one laboratory, by 39% on average (12 too low), where our limit for passing is 50%, and gave about half of the one magnet's. It differed from 12 less certain values by a factor of 1.5 on average. An earlier study of this model missed a stricter limit on more films. Lines are unchecked. No compound has a firm check.", "conventional_cell_by_method": {"r²SCAN": {"a_A": 3.5046, "c_A": 5.8273}, "PBEsol": {"a_A": 3.467, "c_A": 5.7391}, "RPBE": {"a_A": 3.5837, "c_A": 5.9649}}, "primitive_cell_in_r²SCAN": {"vectors_A": [[3.5046, 0.0, 0.0], [-1.7523, 3.0351, 0.0], [0.0, 0.0, 5.8273]], "fractional_sites": [["Pb", 0.3333, 0.6667, 0.25], ["Pb", 0.6667, 0.3333, 0.75]]}, "doubts": ["Some of these results are doubtful; see the notes after them."], "largest_difference_from_a_fuller_solution_on_the_Cartesian_axes_at_5_to_20_nm_percent": {"r²SCAN": 1.2, "PBEsol": 1.4, "RPBE": 1.3}, "widths_nm": [2, 3, 4, 5, 7, 10, 15, 20, 30, 50], "mean_resistivity_uohm_cm": {"r²SCAN": {"bulk": 26.7, "film": [48.8, 41.7, 38.0, 35.7, 33.0, 31.0, 29.5, 28.7, 28.0, 27.4], "line": [71.3, 56.4, 48.9, 44.3, 39.1, 35.2, 32.2, 30.7, 29.3, 28.2]}, "PBEsol": {"bulk": 14.6, "film": [34.6, 28.4, 25.1, 23.0, 20.6, 18.8, 17.3, 16.6, 15.9, 15.3], "line": [56.8, 42.8, 35.7, 31.5, 26.5, 22.8, 19.9, 18.5, 17.1, 16.1]}, "RPBE": {"bulk": 24.2, "film": [47.1, 39.8, 36.0, 33.6, 30.8, 28.7, 27.1, 26.3, 25.6, 25.0], "line": [71.0, 55.4, 47.5, 42.7, 37.2, 33.1, 30.0, 28.4, 27.0, 25.8]}}, "least_and_most_of_the_orientations_tried_in_r²SCAN_uohm_cm": {"film": {"5 nm": [29.7, 38.4], "10 nm": [27.3, 32.6], "20 nm": [26.1, 29.9]}, "line": {"5 nm": [34.2, 45.8], "10 nm": [29.8, 36.3], "20 nm": [27.3, 31.7]}}, "by_top_face_in_r²SCAN_uohm_cm": {"(0001), with the current along [11-20]": {"film": {"5 nm": 35.9, "10 nm": 31.6, "20 nm": 29.5}, "line": {"5 nm": 45.6, "10 nm": 36.3, "20 nm": 31.7}}, "(0001), with the current at right angles to [11-20]": {"film": {"5 nm": 35.9, "10 nm": 31.6, "20 nm": 29.5}, "line": {"5 nm": 43.5, "10 nm": 35.3, "20 nm": 31.3}}, "(10-10), with the current along [-12-10]": {"film": {"5 nm": 38.4, "10 nm": 32.6, "20 nm": 29.9}, "line": {"5 nm": 45.6, "10 nm": 36.2, "20 nm": 31.7}}, "(10-10), with the current at right angles to [-12-10]": {"film": {"5 nm": 30.1, "10 nm": 27.5, "20 nm": 26.2}, "line": {"5 nm": 34.2, "10 nm": 29.8, "20 nm": 27.3}}, "(11-20), with the current along [0001]": {"film": {"5 nm": 29.7, "10 nm": 27.3, "20 nm": 26.1}, "line": {"5 nm": 34.2, "10 nm": 29.8, "20 nm": 27.3}}, "(11-20), with the current at right angles to [0001]": {"film": {"5 nm": 35.2, "10 nm": 31.4, "20 nm": 29.4}, "line": {"5 nm": 43.5, "10 nm": 35.3, "20 nm": 31.3}}, "(10-11), with the current along [-12-10]": {"film": {"5 nm": 37.3, "10 nm": 32.2, "20 nm": 29.7}, "line": {"5 nm": 45.6, "10 nm": 36.2, "20 nm": 31.7}}, "(10-11), with the current at right angles to [-12-10]": {"film": {"5 nm": 35.8, "10 nm": 30.3, "20 nm": 27.7}, "line": {"5 nm": 41.9, "10 nm": 33.2, "20 nm": 29.1}}}, "no_result": {"r²SCAN with spin–orbit coupling": "Its harmonic phonons have imaginary modes, of up to 2.7i meV, beside which the resistivity has no converged value. With any such modes left out, the bulk's mean came to 102 µΩ cm at 295 K, which may be far off."}, "mean_resistivity_of_a_10_nm_line": {"range_across_methods_as_percent_of_their_mean": 41.0, "over_copper's_in_the_same_functional": {"r²SCAN": 4.33, "PBEsol": 2.84, "RPBE": 3.82}}, "mean_resistivity_of_a_5_nm_line": {"range_across_methods_as_percent_of_their_mean": 33.0, "over_copper's_in_the_same_functional": {"r²SCAN": 3.05, "PBEsol": 2.19, "RPBE": 2.77}}, "notes_on_the_results": {"doubts": ["In r²SCAN, PBEsol, RPBE and r²SCAN with spin–orbit coupling the program warned that its phonons hadn't converged with their meshes.", "Its lattice has imaginary harmonic phonons at 295 K in r²SCAN with spin–orbit coupling, of up to 2.7i meV. Whether the real crystal keeps this structure wasn't calculated."]}, "run_times": ["r²SCAN relaxation of the crystal, with a search for lower electronic states, in the DFT code (2 atoms): 35 s on 32 vCPUs (Intel Xeon).", "PBEsol relaxation of the crystal, with a search for lower electronic states, in the DFT code (2 atoms): 27 s on 32 vCPUs (Intel Xeon).", "RPBE relaxation of the crystal, with a search for lower electronic states, in the DFT code (2 atoms): 30 s on 32 vCPUs (Intel Xeon).", "r²SCAN phonons and phonon-limited resistivity, in the DFT code (2 atoms): 46 s on one H100.", "PBEsol phonons and phonon-limited resistivity, in the DFT code (2 atoms): 43 s on one H100.", "RPBE phonons and phonon-limited resistivity, in the DFT code (2 atoms): 59 s on one H100.", "r²SCAN with spin–orbit coupling phonons and phonon-limited resistivity, in the DFT code (2 atoms): 851 s on 32 vCPUs (Intel Xeon)."]}